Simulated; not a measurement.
{"formula": "SrSnO3", "space_group": "I4/mcm", "property": "point defect", "of": {"defect": "Sn on Sr's site"}, "method": {"name": "r²SCAN supercell at one k-point, searched from several starting structures in PBEsol, corrected for its size, and set against HSE06's band edges", "program": "VASP 6.6.1, with our DFT code for the band edges and the permittivity, and pydefect 0.10.1 for the correction", "known_error": "This sort of defect wasn't checked systematically, but donors' levels deeper than 0.1 eV were 0.4 eV from measured ones on average, and anion vacancies' 0.6 eV; formation energies were 0.5 eV off for Schottky and Frenkel pairs, nearly all in halides, and a like calculation of neutral oxygen vacancies was 0.8 eV off."}, "notes": ["Charges from +2 to 0 were calculated, in a supercell of 60 atoms whose images lie 9.9 Å apart. There, at one mean-value k-point, away from Γ, VASP relaxed nine defect structures with PBEsol, and then, with r²SCAN, the best at each charge that the defect held. A relaxation stops, often at its first step in the second functional, once it is predicted to gain under 4 meV more in the first or 8 meV in the second, and that gain is counted. One that runs out of steps may have up to 50 meV left. The size correction (after Kumagai and Oba) uses a static permittivity of 15.2 to 18.8 by axis.", "Places off the site weren't searched at a charge of +2, and so small an ion may lie lower at one. Only the nearest neighbours are listed, so longer bonds may be left out. HSE06 often makes so wide a gap too narrow, by a few tenths of an eV or, in the widest, by over 2 eV, so levels may lie further from one edge or both than is given, and one just inside the true gap may be missed. The edges' error also passes into the formation energies of charged states, and of those with a shallow or localised carrier.", "The remaining notes are on the crystal's structure and ground state.", "A real form can lie above another if it is made at high pressure or temperature. DFT can also misrank two forms, as r²SCAN puts rutile above anatase, and hcp Co above bcc.", "The gap in r²SCAN is typically 20 to 30% too narrow, by our tests."], "caution": "Some of these results are doubtful; see the notes after them.", "values": {"host_band_gap_eV": 3.48, "stable_charges": [2, 0], "further_charges_may_be_stable": true, "transition_levels": [{"charges": "+2/0", "above_valence_band_eV": 2.22, "below_conduction_band_eV": 1.26}], "formation_energy_with_fermi_level_at_valence_band_top_eV": {"+2": -3.18, "+1": -0.81, "0": 1.26}, "formation_energy_with_fermi_level_in_mid_gap_eV": 0.3, "growth_for_these_energies": {"favours_the_defect": "most", "chemical_potentials_from_elements_at_0_K_eV": {"Sn": 0.0, "Sr": -3.96}, "in_equilibrium_with": ["elemental Sn", "solid SnO₂ from the Materials Project"]}, "opposite_growth": {"chemical_potentials_from_elements_at_0_K_eV": {"Sn": -4.04, "Sr": -5.04}, "in_equilibrium_with": ["O₂ gas at 1000 K and 1 bar", "solid Sr₃Sn₂O₇ from the Materials Project"], "adds_to_formation_energy_eV": 2.96}, "capture_of_a_carrier": {"charge_before": 0, "captures": "hole", "zero_phonon_line_eV": 2.06, "relaxation_energy_eV": 1.09, "mean_phonon_energy_meV": 42, "huang_rhys_factor": 26.2, "classical_barrier_to_nonradiative_capture_eV": 0.22, "emission_peak_if_radiative_eV": 0.98, "emission_width_at_300_K_eV": 0.61}}, "structure": {"cell": {"a": 5.675, "c": 8.225}, "sites": [["Sr", "4b", 0, 0.5, 0.25], ["Sn", "4c", 0, 0, 0], ["O", "4a", 0, 0, 0.25], ["O", "8h", 0.1979, 0.6979, 0]], "relaxed_in": "r²SCAN", "starting_structure": "a calculated one from the Materials Project"}, "ground_state": {"method": "r²SCAN", "program": "our DFT code", "energy_above_hull_meV_per_atom": 7, "magnetic_order": "none"}, "notes_on_the_results": {"notes": ["Aligned by the mean electrostatic potential, HSE06's valence-band top lies 0.82 eV below r²SCAN's, and its conduction-band bottom 0.09 eV above r²SCAN's, whose gap is 2.57 eV with the supercell's settings. These values leave out spin–orbit coupling, which hardly changes the ground state's gap. Unless it is said below, a deep level stays put while those edges move, so its depth changes by that edge's shift.", "The level (+2/0) takes more than one electron at once (negative U), and there the charge +1 lies 0.16 eV higher.", "At a charge of +2, it has 5 O at 2.11 to 2.17 Å, where Sr had 8 O at 2.60 to 2.84 Å (of which 3 O are now 2.87 to 3.34 Å away), and lies 0.3 Å off the site. At a charge of 0, it has 5 O at 2.43 to 2.78 Å, where Sr had 8 O at 2.60 to 2.84 Å (of which 3 O are now 2.97 to 3.22 Å away).", "At a charge of 0 the defect can capture a hole from the valence-band top, which frees 2.06 eV. The atoms then move, by 2.4 amu^½ Å in mass-weighted distance, and give 1.09 eV to phonons, so the emission peaks at 0.98 eV. Of that relaxation, 0.39 eV is the correction for the cell's size, mostly for the ions' polarisation beyond it. The motion and its forces are only those within the cell. By the forces that set off that motion, the phonons' mean energy is 42 meV, and so the Huang–Rhys factor is 26. That makes the band 0.50 eV wide at half its height in the cold, and 0.61 eV at 300 K. The two states' parabolas cross 0.22 eV up, which is the classical barrier to capture without light. Any error in HSE06's gap passes into these energies. This capture is at the level (+1/0), 2.06 eV above the valence-band top and 1.41 eV below the conduction-band bottom. That isn't among the levels above, since the state at a charge of +1 misses being stable by 0.16 eV where it comes nearest. In that state, with one unpaired electron and 56% of the atoms' spin on one Sn and one O, it has 5 O at 2.25 to 2.52 Å, where Sr had 8 O at 2.60 to 2.84 Å (of which 3 O are now 2.97 to 3.28 Å away), and lies 0.3 Å off the site. Stiff modes rule the phonons' mean energy, so the Huang–Rhys factor is a lower bound. The hole is taken from its band's edge, though by this method it first traps itself in this crystal, by 0.48 eV, which would lower the zero-phonon line by as much. In our tests in GaN, this method's emission peaks were 0.15 to 0.9 eV too low.", "No run was made at a negative charge, since the search stops where PBEsol shows no level of the defect's own for more electrons, so such a state isn't ruled out.", "O₂ is taken as no richer than at 1000 K and 1 bar, and all else is at 0 K. With the Fermi level less than 1.59 eV above the valence-band top its energy is below zero, so it would form until it had pushed the Fermi level back.", "The remaining notes are on the crystal's structure and ground state.", "The crystal lies 7 meV per atom above another structure of this formula, a measured one (COD 9014162) in space group Pnma."]}, "run_times": {"this_property": ["Our DFT code, HSE06 single point with band energies (10 atoms, 75 k-points, bands at 3 k-points): 27 s on 16 vCPUs (AMD EPYC).", "Our DFT code, r²SCAN single point with band energies (10 atoms, 5×5×5 k-mesh, bands at 4 k-points): 6 s on 4 vCPUs (AMD EPYC).", "Our DFT code, r²SCAN DFPT Γ-point phonons, permittivity and Born charges with their ground state (10 atoms, 5×5×5 k-mesh, further k-points of its own for the field's response): 19 s on 16 vCPUs (AMD EPYC).", "pydefect, finite-size charge corrections, 8 runs: 2 to 3 s each on 4 vCPUs (AMD EPYC), summing to 22 s.", "Its runs, timed or not, include those on the perfect crystal, and any on an element, but not those behind its hull of competing phases."]}}